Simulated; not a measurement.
{"formula": "Mg2FeO4", "space_group": "Cmmm", "property": "Raman spectrum", "method": {"name": "harmonic modes at Γ, from force constants by displacements in r²SCAN+U", "program": "The DFT code, with our own scripts for the modes and their symmetries", "known_error": "In our tests on 11 magnets with a gap, ten of them with a U, half of 62 measured Raman lines were met within 1.2%, and nine in ten within 3.8%."}, "notes": ["Only a few kinds of bond are examined in naming a mode's motion, so it may also stretch others.", "Scattering by magnons is left out.", "The remaining notes are on the crystal's structure and ground state.", "In our tests on oxides, the gap in r²SCAN with a U missed measured ones by 0.5 eV on average, and was about as often too wide as too narrow.", "r²SCAN+U can choose the wrong magnetic order, or give one to a crystal that really has none."], "values": {"lines_allowed_by_symmetry": 6, "strongest_line_cm-1": null, "strongest_line_percent_of_area": null, "strongest_line_efficiency_1e-9_per_cm_per_sr": null, "total_efficiency_1e-9_per_cm_per_sr": null, "lines": [{"frequency_cm-1": 391, "symmetry": "B1g", "kinetic_energy_and_motion": "O 100%"}, {"frequency_cm-1": 402, "symmetry": "B3g", "kinetic_energy_and_motion": "O 100%"}, {"frequency_cm-1": 465, "symmetry": "B2g", "kinetic_energy_and_motion": "O 100%; stretches Fe–O"}, {"frequency_cm-1": 490, "symmetry": "Ag", "kinetic_energy_and_motion": "O 100%; stretches Fe–O"}, {"frequency_cm-1": 585, "symmetry": "B1g", "kinetic_energy_and_motion": "O 100%"}, {"frequency_cm-1": 613, "symmetry": "Ag", "kinetic_energy_and_motion": "O 100%; stretches Fe–O"}], "optical_modes_by_where_symmetry_allows_them": {"Raman": "2Ag + 2B1g + B2g + B3g", "infrared": "3B1u + 4B2u + 4B3u", "neither Raman nor infrared": "Au"}}, "structure": {"cell": {"a": 5.966, "b": 8.188, "c": 2.919}, "sites": [["Mg", "4e", 0.25, 0.25, 0], ["Fe", "2c", 0.5, 0, 0.5], ["O", "4g", 0.2914, 0, 0], ["O", "4j", 0, 0.2725, 0.5]], "relaxed_in": "r²SCAN+U (U = 2.5 eV on Fe)", "starting_structure": "a calculated one from the Alexandria database"}, "ground_state": {"method": "r²SCAN+U", "program": "dft", "energy_above_hull_meV_per_atom": 65, "magnetic_order": "antiferromagnetic"}, "notes_on_the_results": {"notes": ["The lines' areas aren't calculated. The DFT code gives a magnet's only in a GGA, and in PBEsol without a U this one has no gap, or almost none.", "A separate calculation of its harmonic spectrum, by frozen waves, found no imaginary mode at its own wavevectors."]}, "run_times": {"this_property": ["r²SCAN+U finite-difference Γ-point phonons with their ground state (14 atoms, 128 k-points, spin-polarised): 3.1 min on 16 vCPUs (Intel Xeon).", "PBEsol single point (14 atoms, 60 k-points, spin-polarised): 13 s on 4 vCPUs (Intel Xeon).", "Together these used 50 vCPU-minutes."]}}